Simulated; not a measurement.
{"formula": "Rb5PaSe5", "space_group": "C2/m", "property": "band gap", "method": {"name": "HSE06, without phonons or spin–orbit coupling, but for the values that name the coupling", "program": "dft", "known_error": "In our three tests on gaps that end in an empty f level, HSE06 without spin–orbit coupling lay 0 to 1.1 eV above the measured optical gap."}, "notes": ["The change that spin–orbit coupling makes to the gap is from HSE06 made self-consistent with it.", "Coordinates of k are in the reciprocal axes of the conventional cell.", "The remaining notes are on the crystal's structure and ground state.", "Few compounds of Pa have been made, so a missing competing phase is likelier than usual."], "structure": {"cell": {"a": 15.597, "b": 6.248, "c": 9.142, "beta": 110.53}, "sites": [["Rb", "2a", 0, 0, 0], ["Rb", "4i", 0.2982, 0, 0.1933], ["Rb", "4i", 0.3289, 0, 0.6697], ["Pa", "2c", 0, 0, 0.5], ["Se", "2d", 0, 0.5, 0.5], ["Se", "4i", 0.1318, 0, 0.3674], ["Se", "4i", 0.1365, 0, 0.7929]], "relaxed_in": "r²SCAN+rVV10", "starting_structure": "a calculated one from the Open Quantum Materials Database"}, "values": {"band_gap_eV": 2.62, "gap_type": "direct", "valence_top_at": "zone-boundary point k = (0.5, 0.5, 0)", "conduction_bottom_at": "zone-boundary point k = (0.5, 0.5, 0)", "least_direct_gap_eV": 2.62, "band_gap_with_spin_orbit_eV": 2.32, "least_direct_gap_with_spin_orbit_eV": 2.32}, "ground_state": {"method": "r²SCAN+rVV10", "program": "dft", "energy_above_hull_meV_per_atom": 63, "band_gap_eV": 1.74, "band_gap_with_spin_orbit_eV": 1.5, "magnetic_order": "none"}, "run_times": {"this_property": ["HSE06 single point with band energies, 2 runs (11 atoms): 74 s (12 k-points, bands at 2 k-points) and 6.2 min (30 k-points, bands at 5 k-points) on 16 vCPUs (Intel Xeon).", "HSE06+SOC single point with band energies (11 atoms, 12 k-points, bands at 2 k-points): 6.4 min on 32 vCPUs (Intel Xeon).", "Together these used 5.4 vCPU-hours."]}}